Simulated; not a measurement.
{"formula": "Sr2Pt6GaB", "space_group": "R-3m", "property": "relaxed structure and formation energy", "method": {"name": "r²SCAN", "program": "our DFT code", "known_error": "On alloys and other crystals with few anions or none in our tests, it missed measured formation enthalpies by 0.05 eV per atom and volumes by 1.5% on average. Its competing phases and elements may have used any of our builds. Put on one zero, their energies agreed within 0.13 meV per atom in nine of ten, but about one magnetic run in fifty ended in another state."}, "notes": ["A learned potential took the relaxation's first steps, and DFT finished it. No distortion of lower symmetry was looked for, except any that an order of spins or orbitals brings, so the crystal may be unstable against one.", "The values with spin–orbit coupling rest on a further run, with no atom moved. All the others leave it out. In our tests on six compounds, our DFT code and VASP differed by 0.01 eV per atom on average in the coupling's effect on the formation energy.", "The hull is built from a list of measured and predicted phases of these elements, in the same method. Most of those were relaxed by a learned potential and then loosely by DFT, which in a few left the potential's cell as it was.", "In our tests the cohesive energies of 22 transition metals missed by 0.4 eV per atom on average, and a compound carries its elements' errors in proportion.", "The states at the Fermi level are averaged over about 0.1 eV.", "Our list of phases has no other structure of this formula, so none was compared."], "structure": {"cell": {"a": 5.79, "c": 19.096}, "sites": [["Sr", "6c", 0, 0, 0.2873], ["Pt", "18h", 0.1568, 0.8432, 0.1063], ["Ga", "3a", 0, 0, 0], ["B", "3b", 0, 0, 0.5]], "relaxed_in": "r²SCAN", "before_relaxation": {"source": "a calculated one from the Alexandria database", "space_group": "R-3m", "cell": {"a": 5.844, "c": 19.255}, "sites": [["Sr", "6c", 0, 0, 0.2866], ["Pt", "18h", 0.1568, 0.8432, 0.1066], ["Ga", "3a", 0, 0, 0], ["B", "3b", 0, 0, 0.5]]}}, "values": {"formation_energy_eV_per_atom": -0.791, "energy_above_hull_meV_per_atom": 41, "cohesive_energy_eV_per_atom": 5.46, "band_gap_eV": 0.0, "states_at_fermi_level_per_eV_per_atom": 0.33, "unenhanced_sommerfeld_coefficient_mJ_per_K2_per_mol_of_atoms": 0.78, "density_g_per_cm3": 12.82, "volume_Å3_per_atom": 18.48, "magnetic_order": "none", "formation_energy_with_spin_orbit_eV_per_atom": -0.749, "band_gap_with_spin_orbit_eV": 0.0, "states_at_fermi_level_with_spin_orbit_per_eV_per_atom": 0.37, "dimensions_of_bonding": 3, "is_polar": false, "nearest_neighbours_Å": {"Pt–B": 2.11, "Pt–Ga": 2.57, "Sr–Pt": 3.12}, "neighbours": {"Sr": "12 Pt (6 at 3.12, 3 at 3.41 and 3 at 3.80 Å), 3 Ga at 3.46 Å and 3 Sr at 3.78 Å", "Pt": "1 B at 2.11 Å, 1 Ga at 2.57 Å, 6 Pt (2 at 2.72, 2 at 2.91 and 2 at 3.07 Å) and 4 Sr (2 at 3.12, 1 at 3.41 and 1 at 3.80 Å)", "Ga": "6 Pt at 2.57 Å and 6 Sr at 3.46 Å [icosahedron]", "B": "6 Pt at 2.11 Å [BPt₆ octahedron, angles 87 to 93°]"}, "lowest_mixture_of_other_formulas": [{"formula": "SrPt4B", "space_group": "Pnma", "share_of_atoms": 0.4, "formation_energy_eV_per_atom": -0.705, "structure_is_by_analogy": true}, {"formula": "SrPt3Ga2", "space_group": "P6/mmm", "share_of_atoms": 0.3, "formation_energy_eV_per_atom": -0.947, "structure_is_by_analogy": true}, {"formula": "Sr3Pt7B2", "space_group": "R-3m", "share_of_atoms": 0.2, "formation_energy_eV_per_atom": -0.859, "structure_is_from": "OQMD"}, {"formula": "SrPt2", "space_group": "Fd-3m", "share_of_atoms": 0.1, "formation_energy_eV_per_atom": -0.946, "structure_is_from": "the Materials Project"}], "energy_above_that_mixture_meV_per_atom": 41}, "notes_on_the_results": {"notes": ["The formation energy is relative to fcc Sr (ferromagnetic in r²SCAN, unlike the real metal; the moments lower that metal by about 8 meV per Sr atom), fcc Pt, α-Ga and α-rhombohedral B.", "No lower state came from starting with parallel spins."]}, "run_times": {"relaxation_and_ground_state": ["The learned potential PET-MAD, first guess at the structure, which DFT may not use (10 atoms): 9 s on 4 vCPUs (AMD EPYC).", "Our DFT code, r²SCAN single point, 5 runs (10 atoms): from 8 s (196 k-points, light settings) to 22 s (675 k-points) on 4 vCPUs (AMD EPYC), summing to 73 s.", "Our DFT code, r²SCAN relaxation (10 atoms, 200 k-points, 6 steps): 7 s on 16 vCPUs (AMD EPYC).", "Our DFT code, r²SCAN single point with band energies (10 atoms, 245 k-points, bands at 154 k-points): 13 s on 16 vCPUs (AMD EPYC).", "Our DFT code, r²SCAN single point with density of states (10 atoms, 100 k-points, 800-point k-mesh for the density of states): 22 s on 4 vCPUs (AMD EPYC).", "Our DFT code, r²SCAN+SOC single point with density of states (10 atoms, 100 k-points, 800-point k-mesh for the density of states): 21 s on 16 vCPUs (AMD EPYC).", "Together these used 18 vCPU-minutes."]}}